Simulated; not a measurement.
{"formula": "Zr3Zn4In2", "space_group": "C2/m", "property": "Bader charges", "method": {"name": "r²SCAN, with Bader's analysis of the density", "program": "our DFT code", "known_error": "In our tests on over 100 crystals, our DFT code's and VASP's mean charges of an element differed by 0.01 e in the median, and by about 0.3 e at most, in perchlorates, where our DFT code's match a calculation with all the electrons."}, "notes": ["A Bader charge is not an oxidation state: in a salt it's usually smaller, and in an alloy it also counts how the atoms share the space.", "Our own script averages the atoms' charges, and gives any maximum of the density on a bond between two like atoms of a non-metal or metalloid to those atoms.", "Electrons between the atoms, as in an electride, count as an atom's unless the density has a maximum there."], "values": {"mean_charges_e": {"Zr": 1.24, "Zn": -0.55, "In": -0.76}, "mean_basin_volumes_Å3": {"Zr": 16.7, "Zn": 17.7, "In": 23.6}}, "structure": {"cell": {"a": 10.138, "b": 4.45, "c": 8.373, "beta": 117.25}, "sites": [["Zr", "2a", 0, 0, 0], ["Zr", "4i", 0.3372, 0, 0.3275], ["Zn", "4i", 0.0502, 0, 0.392], ["Zn", "4i", 0.268, 0, 0.9469], ["In", "4i", 0.3824, 0, 0.7196]], "relaxed_in": "r²SCAN", "starting_structure": "a calculated one from the Alexandria database"}, "ground_state": {"method": "r²SCAN", "program": "our DFT code", "energy_above_hull_meV_per_atom": 29, "magnetic_order": "none"}, "run_times": {"this_property": ["Our DFT code, r²SCAN single point with Bader charges (9 atoms, 576 k-points): 16 s on 16 vCPUs (AMD EPYC)."]}}